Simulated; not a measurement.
{"material": "PdIn on ZnO(10-10)", "family": "contacts to zinc oxide and gallium oxide", "design": {"semiconductor": "ZnO", "face": "(10-10)", "contact": "PdIn"}, "name": "PdIn on ZnO(10-10)", "semiconductor": "ZnO", "semiconductor_face": "(10-10)", "contact": "PdIn", "contact_structure": "CsCl type", "contact_space_group": "Pm-3m", "spin": "none, so any magnetic order is left out", "terminating_element": null, "segregated_element": null, "method": "Periodic cells of alternating semiconductor and contact, each with two interfaces and its own orientation of the contact, which takes the strain. The learned potential PET-MAD chose each cell's endings and arrangement. Our DFT code then relaxed all but the semiconductor's middle in r²SCAN (PAW, 480 eV). A barrier joins r²SCAN's Fermi level to the bulk's HSE06 band edges through the electrostatic potential in that middle, with spin–orbit coupling in the valence edge. It and the interface energy are means of the cell's two interfaces. The interface energy is against the bulk semiconductor and the strained contact, whose strain energy is the learned potential's, at the chemical potentials given, which are in the middle of any range that is left free, and against the pure element for any added atoms. That with no reservoir has each cell at the potentials that favour it least, of those that the two crystals allow. A relaxation has settled once its forces are under 0.12 eV/Å and the next step promises under 0.03 eV, or once they are under 0.35 eV/Å and two steps have gained under 0.03 eV.", "check_against_measurements": {"summary": "This method failed its comparison with measurements on such contacts. Against published electron barriers of 28 contacts on ZnO and β-Ga₂O₃, it was 0.57 eV off (root mean square), and 0.28 eV too low on average. The difference between two contacts was 0.75 eV off, which is worse than the 0.25 eV of predicting none, as it makes barriers vary with the metal far more than measured ones do. Compounds and interface energies are unchecked. That comparison came before the search was made to favour stoichiometric faces, and a rerun of most of its cases was still worse than predicting none. The calculated gaps of ZnO and β-Ga₂O₃ are only 2.50 and 4.19 eV, against a measured 3.35 (as quoted in Allen's thesis, University of Canterbury, 2008) and 4.88 (as quoted by Mock et al., Physical Review B 96, 245205, 2017), so hole barriers are probably too low. So these values are this method's, and aren't known to be a real contact's.", "properties": {}}, "notes": ["with one cell, the barrier is that of the arrangement found, and another search could give a different one", "every interface is clean and at 0 K; the search lets the outer 3 to 4 Å of each crystal mix, which for a reactive metal can take up most or all of the contact, as that may be only 11 Å thick", "the search is short and can miss the lowest arrangement, and the barriers have no image lowering or band bending", "the k-mesh is shifted to leave out the zone's centre, so states at a band's very edge aren't sampled; a negative barrier means that the Fermi level lies in the band, and its size is rough", "VASP supplied the band edges' small steps from the k-mesh to the true extrema, and the spin–orbit shift", "in choosing the cells, any more or less O than a stoichiometric face has was priced at whichever end of the semiconductor's range of chemical potentials favours it least"], "caution": "Some of these results are doubtful; see the notes after them.", "electron_barrier_eV": 0.06, "hole_barrier_eV": 2.44, "hse06_band_gap_eV": 2.5, "interface_energy_J_per_m2": 1.11, "interface_energy_with_no_reservoir_J_per_m2": 1.51, "values_are": "means over the cells", "cells_without_a_result": 0, "barrier_standard_error_eV": 0.27, "barrier_standard_error_is": "from the 0.27 eV by which such a contact's cells usually scatter", "chemical_potentials_against_the_elements_eV": {"Zn": -1.64, "O": -1.64, "Pd": -0.57, "In": -0.57}, "cells": [{"contact_face": "(100)", "contact_strains_percent": [6.6, -0.9], "area_angstrom2": 67.7, "formula": "In30O64Pd24Zn64", "electron_barrier_eV": 0.06, "hole_barrier_eV": 2.44, "interface_energy_J_per_m2": 1.11, "k_mesh": [4, 4, 1], "largest_force_eV_per_angstrom": 0.063, "relaxation_settled": true, "thickest_mixed_layer_angstrom": 0.0, "contact_atoms": 54, "contact_atoms_over_3.6_angstrom_from_the_semiconductors": 38, "structure_from_the_learned_potential": {"lattice_angstrom": [[6.478, 0.0, 0.0], [0.0, 10.451, 0.0], [-0.002, -4.473, 37.586]], "species": ["In", "In", "In", "In", "In", "In", "Pd", "Pd", "Pd", "Pd", "In", "In", "Pd", "Pd", "In", "In", "In", "In", "Zn", "Zn", "O", "O", "Zn", "Zn", "O", "O", "O", "O", "Zn", "Zn", "O", "O", "Zn", "Zn", "O", "O", "Zn", "Zn", "O", "O", "Zn", "Zn", "O", "O", "O", "O", "Zn", "Zn", "Zn", "Zn", "Zn", "O", "Zn", "O", "Zn", "O", "Zn", "O", "Zn", "O", "Zn", "O", "Zn", "O", "Zn", "O", "Zn", "O", "Zn", "O", "Zn", "O", "Zn", "O", "Zn", "O", "Zn", "O", "Zn", "O", "Zn", "O", "Zn", "O", "Zn", "O", "Zn", "O", "Zn", "O", "Zn", "O", "Zn", "O", "Zn", "O", "Zn", "O", "Zn", "O", "Zn", "O", "Zn", "O", "Zn", "O", "Zn", "O", "Zn", "O", "Zn", "O", "Zn", "O", "Zn", "Zn", "Zn", "Zn", "O", "O", "O", "O", "Zn", "Zn", "O", "O", "Zn", "Zn", "O", "O", "Zn", "Zn", "O", "O", "Zn", "Zn", "O", "O", "O", "O", "Zn", "Zn", "O", "O", "Zn", "Zn", "In", "In", "In", "In", "Pd", "Pd", "In", "In", "Pd", "Pd", "Pd", "Pd", "In", "In", "In", "In", "In", "In", "Pd", "Pd", "Pd", "Pd", "Pd", "Pd", "In", "In", "In", "In", "In", "In", "Pd", "Pd", "Pd", "Pd", "Pd", "Pd"], "cartesian_positions_angstrom": [[4.864, 9.13, -15.651], [1.625, 9.13, -15.651], [4.863, 5.428, -15.72], [1.624, 5.428, -15.72], [1.625, 1.785, -15.489], [4.864, 1.785, -15.489], [3.246, 7.351, -14.282], [0.007, 7.351, -14.282], [3.245, 3.631, -14.182], [0.006, 3.631, -14.182], [1.626, 5.584, -12.735], [4.864, 5.584, -12.735], [0.007, 0.394, -12.998], [3.246, 0.394, -12.994], [1.627, 8.673, -12.497], [4.866, 8.673, -12.497], [1.624, 2.457, -12.262], [4.863, 2.457, -12.262], [1.615, 0.073, -10.391], [4.853, 0.073, -10.391], [1.618, 8.498, -10.317], [4.856, 8.498, -10.317], [1.618, 5.2, -10.193], [4.857, 5.2, -10.193], [1.618, 3.182, -10.207], [4.857, 3.182, -10.207], [-0.004, 0.604, -9.387], [3.234, 0.604, -9.386], [3.237, 7.827, -9.387], [-0.002, 7.828, -9.387], [-0.001, 5.839, -9.281], [3.238, 5.839, -9.281], [3.237, 2.576, -9.255], [-0.002, 2.576, -9.255], [3.238, 8.449, -7.519], [6.477, 8.449, -7.519], [-0.002, 10.424, -7.49], [3.237, 10.424, -7.489], [3.239, 3.239, -7.434], [-0.0, 3.238, -7.433], [-0.001, 5.224, -7.399], [3.237, 5.224, -7.399], [1.617, 0.609, -6.565], [4.856, 0.609, -6.565], [4.857, 5.864, -6.514], [1.618, 5.864, -6.514], [4.858, 7.844, -6.551], [1.619, 7.844, -6.551], [1.619, 2.59, -6.506], [4.858, 2.589, -6.506], [4.858, 0.003, -4.666], [4.858, 8.475, -4.69], [4.858, 5.23, -4.643], [4.858, 3.25, -4.667], [1.619, 0.003, -4.666], [1.62, 8.475, -4.69], [1.619, 5.23, -4.643], [1.62, 3.25, -4.667], [3.239, 7.846, -3.74], [3.239, 5.866, -3.74], [3.239, 2.62, -3.74], [3.239, 0.64, -3.74], [6.478, 7.846, -3.74], [6.478, 5.866, -3.74], [6.478, 2.62, -3.74], [6.478, 0.64, -3.74], [6.478, 0.008, -1.87], [6.478, 8.479, -1.87], [6.478, 5.233, -1.87], [6.478, 3.253, -1.87], [3.239, 0.008, -1.87], [3.239, 8.479, -1.87], [3.239, 5.233, -1.87], [3.239, 3.253, -1.87], [4.858, 7.846, -0.935], [4.858, 5.866, -0.935], [4.858, 2.62, -0.935], [4.858, 0.64, -0.935], [1.619, 7.846, -0.935], [1.619, 5.866, -0.935], [1.619, 2.62, -0.935], [1.619, 0.64, -0.935], [1.619, 0.008, 0.935], [1.619, 8.479, 0.935], [1.619, 5.233, 0.935], [1.619, 3.253, 0.935], [4.858, 0.008, 0.935], [4.858, 8.479, 0.935], [4.858, 5.233, 0.935], [4.858, 3.253, 0.935], [6.478, 7.846, 1.87], [6.478, 5.866, 1.87], [6.478, 2.62, 1.87], [6.478, 0.64, 1.87], [3.239, 7.846, 1.87], [3.239, 5.866, 1.87], [3.239, 2.62, 1.87], [3.239, 0.64, 1.87], [3.239, 0.008, 3.74], [3.239, 8.479, 3.74], [3.239, 5.233, 3.74], [3.239, 3.253, 3.74], [6.478, 0.008, 3.74], [6.478, 8.479, 3.74], [6.478, 5.233, 3.74], [6.478, 3.253, 3.74], [1.62, 7.848, 4.646], [1.619, 5.868, 4.658], [1.62, 2.616, 4.668], [1.619, 0.637, 4.693], [4.858, 7.848, 4.646], [4.858, 5.868, 4.658], [4.858, 2.616, 4.668], [4.858, 0.637, 4.693], [1.619, 5.208, 6.495], [4.858, 5.207, 6.495], [1.619, 10.466, 6.56], [4.858, 10.466, 6.56], [4.86, 8.487, 6.514], [1.621, 8.487, 6.514], [4.858, 3.228, 6.566], [1.62, 3.228, 6.566], [3.241, 7.849, 7.398], [0.002, 7.849, 7.398], [-0.0, 5.862, 7.415], [3.239, 5.862, 7.414], [0.0, 2.59, 7.491], [3.239, 2.59, 7.49], [-0.0, 0.617, 7.535], [3.239, 0.617, 7.535], [0.001, 5.186, 9.228], [3.24, 5.187, 9.228], [3.242, 8.473, 9.276], [0.004, 8.473, 9.277], [3.24, 10.462, 9.411], [0.001, 10.462, 9.411], [-0.002, 3.216, 9.39], [3.237, 3.217, 9.389], [1.62, 5.814, 10.16], [4.859, 5.814, 10.16], [4.862, 7.831, 10.176], [1.624, 7.831, 10.176], [4.859, 0.662, 10.357], [1.62, 0.662, 10.357], [1.617, 2.689, 10.4], [4.855, 2.689, 10.4], [1.629, 5.119, 12.213], [4.868, 5.119, 12.213], [4.868, 0.879, 12.551], [1.628, 0.879, 12.551], [3.25, 3.08, 12.961], [0.011, 3.08, 12.967], [4.855, 8.191, 12.728], [1.616, 8.191, 12.728], [0.008, 6.181, 14.175], [3.247, 6.181, 14.175], [3.246, 9.9, 14.288], [0.007, 9.9, 14.288], [4.863, 4.249, 15.421], [1.624, 4.249, 15.421], [4.865, 7.967, 15.722], [1.626, 7.967, 15.722], [1.625, 1.136, 15.734], [4.864, 1.136, 15.734], [3.245, 6.033, 17.098], [3.246, 2.744, 17.33], [3.244, 9.803, 17.292], [0.006, 6.033, 17.098], [0.008, 2.744, 17.33], [0.006, 9.804, 17.292], [4.861, 7.922, 18.722], [4.863, 4.502, 18.758], [4.862, 0.983, 18.902], [1.622, 7.922, 18.722], [1.624, 4.502, 18.758], [1.623, 0.983, 18.902], [3.245, 6.272, 20.276], [3.244, 2.85, 20.381], [3.243, 9.486, 20.402], [0.006, 6.272, 20.276], [0.005, 2.85, 20.382], [0.004, 9.486, 20.402]]}, "structure_relaxed_in_r2scan": {"lattice_angstrom": [[6.478, 0.0, 0.0], [0.0, 10.451, 0.0], [0.001, -4.5, 37.641]], "species": ["In", "In", "In", "In", "In", "In", "Pd", "Pd", "Pd", "Pd", "In", "In", "Pd", "Pd", "In", "In", "In", "In", "Zn", "Zn", "O", "O", "Zn", "Zn", "O", "O", "O", "O", "Zn", "Zn", "O", "O", "Zn", "Zn", "O", "O", "Zn", "Zn", "O", "O", "Zn", "Zn", "O", "O", "O", "O", "Zn", "Zn", "Zn", "Zn", "Zn", "O", "Zn", "O", "Zn", "O", "Zn", "O", "Zn", "O", "Zn", "O", "Zn", "O", "Zn", "O", "Zn", "O", "Zn", "O", "Zn", "O", "Zn", "O", "Zn", "O", "Zn", "O", "Zn", "O", "Zn", "O", "Zn", "O", "Zn", "O", "Zn", "O", "Zn", "O", "Zn", "O", "Zn", "O", "Zn", "O", "Zn", "O", "Zn", "O", "Zn", "O", "Zn", "O", "Zn", "O", "Zn", "O", "Zn", "O", "Zn", "O", "Zn", "O", "Zn", "Zn", "Zn", "Zn", "O", "O", "O", "O", "Zn", "Zn", "O", "O", "Zn", "Zn", "O", "O", "Zn", "Zn", "O", "O", "Zn", "Zn", "O", "O", "O", "O", "Zn", "Zn", "O", "O", "Zn", "Zn", "In", "In", "In", "In", "Pd", "Pd", "In", "In", "Pd", "Pd", "Pd", "Pd", "In", "In", "In", "In", "In", "In", "Pd", "Pd", "Pd", "Pd", "Pd", "Pd", "In", "In", "In", "In", "In", "In", "Pd", "Pd", "Pd", "Pd", "Pd", "Pd"], "cartesian_positions_angstrom": [[4.862, 9.1, -15.715], [1.624, 9.1, -15.715], [4.862, 5.437, -15.726], [1.623, 5.437, -15.726], [1.623, 1.801, -15.592], [4.862, 1.801, -15.592], [3.243, 7.371, -14.324], [0.004, 7.371, -14.324], [3.242, 3.581, -14.259], [0.003, 3.581, -14.259], [1.624, 5.57, -12.789], [4.862, 5.57, -12.789], [0.004, 0.391, -12.764], [3.243, 0.391, -12.764], [1.623, 8.623, -12.499], [4.862, 8.623, -12.499], [1.623, 2.524, -12.274], [4.861, 2.524, -12.274], [1.619, 0.108, -10.401], [4.858, 0.108, -10.401], [1.62, 8.525, -10.318], [4.859, 8.525, -10.318], [1.619, 5.225, -10.212], [4.858, 5.225, -10.212], [1.62, 3.216, -10.2], [4.859, 3.216, -10.2], [-0.001, 0.622, -9.363], [3.238, 0.622, -9.363], [3.239, 7.859, -9.399], [0.0, 7.859, -9.399], [0.0, 5.871, -9.291], [3.239, 5.871, -9.291], [3.239, 2.594, -9.264], [0.0, 2.594, -9.264], [3.239, 8.46, -7.512], [6.478, 8.46, -7.512], [-0.0, 10.434, -7.493], [3.238, 10.434, -7.493], [3.239, 3.255, -7.427], [0.0, 3.255, -7.427], [0.0, 5.239, -7.424], [3.239, 5.239, -7.424], [1.619, 0.622, -6.554], [4.858, 0.622, -6.554], [4.858, 5.871, -6.516], [1.619, 5.871, -6.516], [4.858, 7.851, -6.557], [1.619, 7.851, -6.557], [1.619, 2.6, -6.512], [4.858, 2.6, -6.512], [4.858, 0.003, -4.673], [4.858, 8.475, -4.683], [4.858, 5.232, -4.655], [4.858, 3.252, -4.66], [1.619, 0.003, -4.673], [1.619, 8.475, -4.683], [1.619, 5.232, -4.655], [1.619, 3.252, -4.66], [3.239, 7.846, -3.74], [3.239, 5.866, -3.74], [3.239, 2.62, -3.74], [3.239, 0.64, -3.74], [6.478, 7.846, -3.74], [6.478, 5.866, -3.74], [6.478, 2.62, -3.74], [6.478, 0.64, -3.74], [6.478, 0.008, -1.87], [6.478, 8.479, -1.87], [6.478, 5.233, -1.87], [6.478, 3.253, -1.87], [3.239, 0.008, -1.87], [3.239, 8.479, -1.87], [3.239, 5.233, -1.87], [3.239, 3.253, -1.87], [4.858, 7.846, -0.935], [4.858, 5.866, -0.935], [4.858, 2.62, -0.935], [4.858, 0.64, -0.935], [1.619, 7.846, -0.935], [1.619, 5.866, -0.935], [1.619, 2.62, -0.935], [1.619, 0.64, -0.935], [1.619, 0.008, 0.935], [1.619, 8.479, 0.935], [1.619, 5.233, 0.935], [1.619, 3.253, 0.935], [4.858, 0.008, 0.935], [4.858, 8.479, 0.935], [4.858, 5.233, 0.935], [4.858, 3.253, 0.935], [6.478, 7.846, 1.87], [6.478, 5.866, 1.87], [6.478, 2.62, 1.87], [6.478, 0.64, 1.87], [3.239, 7.846, 1.87], [3.239, 5.866, 1.87], [3.239, 2.62, 1.87], [3.239, 0.64, 1.87], [3.239, 0.008, 3.74], [3.239, 8.479, 3.74], [3.239, 5.233, 3.74], [3.239, 3.253, 3.74], [6.478, 0.008, 3.74], [6.478, 8.479, 3.74], [6.478, 5.233, 3.74], [6.478, 3.253, 3.74], [1.619, 7.849, 4.655], [1.619, 5.869, 4.651], [1.619, 2.614, 4.674], [1.619, 0.636, 4.691], [4.858, 7.849, 4.655], [4.858, 5.869, 4.651], [4.858, 2.614, 4.674], [4.858, 0.636, 4.691], [1.62, 5.213, 6.497], [4.859, 5.213, 6.498], [1.62, 10.471, 6.572], [4.859, 10.471, 6.572], [4.859, 8.492, 6.513], [1.62, 8.492, 6.513], [4.859, 3.235, 6.558], [1.62, 3.235, 6.558], [3.24, 7.862, 7.418], [0.001, 7.862, 7.418], [0.001, 5.877, 7.4], [3.239, 5.877, 7.4], [0.0, 2.595, 7.498], [3.239, 2.595, 7.498], [0.001, 0.624, 7.536], [3.239, 0.624, 7.536], [0.002, 5.199, 9.224], [3.24, 5.199, 9.224], [3.24, 8.502, 9.282], [0.002, 8.502, 9.282], [3.24, 10.49, 9.437], [0.002, 10.49, 9.437], [0.001, 3.233, 9.374], [3.239, 3.233, 9.374], [1.621, 5.84, 10.139], [4.86, 5.84, 10.139], [4.86, 7.847, 10.188], [1.621, 7.847, 10.188], [4.86, 0.694, 10.373], [1.621, 0.694, 10.373], [1.62, 2.725, 10.417], [4.859, 2.725, 10.417], [1.623, 5.2, 12.212], [4.862, 5.2, 12.212], [4.862, 0.874, 12.57], [1.623, 0.874, 12.57], [3.243, 3.101, 12.836], [0.004, 3.101, 12.837], [4.862, 8.211, 12.76], [1.624, 8.211, 12.76], [0.004, 6.132, 14.224], [3.243, 6.132, 14.224], [3.243, 9.914, 14.317], [0.004, 9.914, 14.317], [4.862, 4.227, 15.438], [1.624, 4.227, 15.438], [4.863, 7.951, 15.707], [1.624, 7.951, 15.707], [1.624, 1.105, 15.786], [4.862, 1.105, 15.786], [3.243, 6.105, 17.161], [3.243, 2.779, 17.296], [3.243, 9.685, 17.341], [0.005, 6.105, 17.161], [0.004, 2.779, 17.296], [0.004, 9.685, 17.341], [4.863, 7.886, 18.787], [4.863, 4.486, 18.762], [4.862, 0.995, 18.866], [1.624, 7.886, 18.787], [1.624, 4.486, 18.762], [1.624, 0.995, 18.866], [3.243, 6.217, 20.321], [3.243, 2.77, 20.371], [3.243, 9.598, 20.344], [0.004, 6.217, 20.321], [0.004, 2.77, 20.371], [0.004, 9.598, 20.344]]}}], "notes_on_the_results": {"notes": ["at electron barriers under 0.37 eV the Fermi level is inside r²SCAN's own conduction band, whose electrons may hold the barrier up", "the search could add or remove atoms at the chemical potentials given, as if from a reservoir, and the interface energy includes what that gained; had the two crystals been their only source, with pure elements left over, the same cells would give 1.51 J/m², or less if those elements reacted in turn"]}, "run_times": ["structure search with the learned potential PET-MAD (182 atoms): 918 s on 16 vCPUs (AMD EPYC).", "r²SCAN relaxation in our DFT code (182 atoms): 222 s on 16 vCPUs (AMD EPYC).", "r²SCAN single point in our DFT code (182 atoms): 2,981 s on 16 vCPUs (Intel Xeon)."]}